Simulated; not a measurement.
{"step": "CoCl2* → CoCl* + Cl*", "covered_by": "H*, 6 in the cell, or 6.6 a nm²", "face": "CoAl(110)", "about": "Part of a network of reactions for the thermal atomic layer deposition of CoAl on itself. The slab was cut from the crystal at rev-vdW-DF2's lattice (a = 2.839 Å), and is 6.2 Å thick, with its lowest 50% of atoms held and Al and Co outermost. It's the face that NiAl and RhAl have lowest in rev-vdW-DF2, and its surface energy is 5% above that of CoAl's own lowest, (210), at the middle of the film's range of chemical potentials. In rev-vdW-DF2's tests of this slab with Cl, CO and an adatom, a finer k-mesh than the energies' moved an energy of adsorption by up to 0.02 eV (0.8%), a wider cell (where the site was the same) by 0.006 eV (0.3%), and more held layers by 0.04 eV (1.9%), where the percentages are of those energies' mean size. The clean slab has no moment in rev-vdW-DF2, but r²SCAN+rVV10 has a magnetic state that is 41 meV an atom lower, which isn't used.", "method": "Plane-wave PAW DFT in our DFT code. rev-vdW-DF2 made the structures and vibrations, from starts that learned potentials proposed, and r²SCAN+rVV10, optB88-vdW and RPBE are single points on those structures. optB88-vdW is close kin to rev-vdW-DF2, so their agreement shows little. RPBE has no dispersion, so it binds large fragments too weakly, to the slab and to each other. A star marks what is adsorbed. Energies are electronic, with no zero-point energy unless they say so. PET-MAD ran with D3 dispersion. The slab is Al32Co32, with its lowest 32 atoms held, in a cell of 0.91 nm² by 22.5 Å, with a dipole correction. Its k-mesh is 2×2 shifted for structures and 3×3 shifted for energies, which are extrapolated from a Gaussian smearing of 0.2 eV. Each energy had a search for lower electronic states. rev-vdW-DF2's also tested for a magnet, and the other methods have spin only where it found one. In a bond or a structure the slab's atoms are marked (s) and the layer's (l), and z is from the slab's highest atom under the layer alone. Atoms count as bonded within 1.22 times the sum of their covalent radii plus 0.1 Å, and hollows of different stacking aren't told apart. Wavenumbers are with the slab held still, so by the reduced mass the stretch of a bond to one of its atoms is too low, by up to about half where that atom is much the lighter. The layer is held still too, so the stretch of a heavy atom's bond to one of its light atoms can be several times too low. The layer's copies are spectators, and whatever the equation names is added to them. Every structure has that same count, which stay whole on the slab but are arranged anew, and its energy is taken against the layer alone, as its own search arranged it, which needn't be the lowest way. What is added can squeeze the spectators into the rest of a small cell, which can cost more than on a wide face at this coverage. Only a metal atom that is added, bare or in a complex, may bond to spectators, and not if one of its ligands is their like. Any other bond to one counts as another species, and so as another step. Whether such a layer would form, or last at a process's temperature, isn't tested here. Each reactant and product is at its lowest found, in a cell of its own with the whole layer. But CoCl2* was sought by landing the free molecule, so a lower form may lie behind a barrier. A path may pass through such a form, and the values still count from the given one.", "the_layer_alone_in_rev-vdW-DF2": {"copies_by_their_bonds": {"H to 2 Co": 6}}, "search": "The learned potential PET-MAD began 18 scans and 40 guesses with the bonds half made, tried tops in 64 further arrangements of the spectators, and refined the lowest. DFT tried 2 of its lowest paths, and a lower one may exist. Moves between sites, of the spectators too, are taken to be faster than the step.", "known_errors": ["Against 15 barriers of small molecules on Ru, Rh, Ir and NiAl, derived from measurements (three are those of functionals that match molecular beams, one of them RPBE), the mean absolute error was 0.41 eV (46% of the mean size) in rev-vdW-DF2, 0.50 (55%) in r²SCAN+rVV10, 0.35 (39%) in optB88-vdW and 0.16 (18%) in RPBE. On average rev-vdW-DF2 put the 7 from the gas 0.56 eV (77%) too low, the 5 splittings on the surface 0.29 eV (31%) too low and the 3 recombinations 0.28 eV (22%) too high. In rev-vdW-DF2, 29 differences between them of over 0.2 eV (0.87 on average) were 58% off, and 86% had the right sign. So rev-vdW-DF2 missed our pass mark (0.2 eV and 25%, with differences under 50% off and 85% right in sign). RPBE met it. Trends between faces are barely tested. No measured case had a halogen, a precursor or a large ligand, or was on Mo or a silicide.", "In all 26 whole reactions that were checked against tabulated enthalpies (of metal halides, carbonyls and RuO₄), all four methods put the way from the gaseous precursor to the film too far uphill, by a mean 1.6 to 1.9 eV a molecule (47% to 57% of the mean size). Their spread doesn't show this error, and how it's shared among the steps is unknown.", "That check is of clean faces. Among spectators only two values were checked, water's binding among O on Ru and CO's barrier to burning among O on Rh (with 0.44 of a layer, against the measured 0.5), and the mean absolute error was 0.18 eV (20% of the mean size) in rev-vdW-DF2, 0.33 (37%) in r²SCAN+rVV10, 0.18 (21%) in optB88-vdW and 0.27 (30%) in RPBE. These are too few for a pass.", "A lower arrangement may exist. A fragment that is no step's reactant has seldom had such a start.", "Of 161 random states and tops on covered faces, a search twice as long from another seed found one lower by over 0.1 eV for 29 (18%), by 1.12 eV at most, and only a higher one for 25. It found one for 1 of the 2 that had none.", "In 14 random cases with no spin in the narrower cells, VASP's r²SCAN+rVV10 gave the saddles' heights over their two ends within 0.008 eV of this program's on average (1.0% of their mean size), and 0.04 eV at worst."], "outcome": "The top is a saddle that was converged on DFT's forces, with a negative curvature along its mode. DFT relaxations from its two sides gave the structures before and after it. Those could stop at 0.05 eV/Å, so either may be a shelf and no true minimum. The saddle's mode hardly changes the reacting Co–Cl distance, so it's mainly another motion, such as a turn, a slide or an approach to the slab.", "top_above_the_reactants_eV": {"covered": {"rev-vdW-DF2": -0.03, "optB88-vdW": 0.0, "RPBE": -0.12}, "clean": {"rev-vdW-DF2": 0.06, "optB88-vdW": 0.02, "RPBE": -0.19}}, "top_above_the_free_molecule_eV": {"covered": {"rev-vdW-DF2": -2.77, "optB88-vdW": -2.7, "RPBE": -1.76, "range": "1.01 eV, 42% of their mean size (0.07 eV without RPBE)", "signs": "agree"}, "clean": {"rev-vdW-DF2": -2.99, "optB88-vdW": -2.92, "RPBE": -1.96}}, "top_above_the_products_eV": {"covered": {"rev-vdW-DF2": 0.51, "r²SCAN+rVV10": 0.57, "optB88-vdW": 0.49, "RPBE": 0.54, "range": "0.08 eV, 15% of their mean size (0.08 eV without RPBE)"}, "clean": {"rev-vdW-DF2": 0.59, "r²SCAN+rVV10": 0.67, "optB88-vdW": 0.57, "RPBE": 0.61}}, "reaction_energy_eV": {"covered": {"rev-vdW-DF2": -0.53, "optB88-vdW": -0.49, "RPBE": -0.66, "signs": "agree"}, "clean": {"rev-vdW-DF2": -0.54, "optB88-vdW": -0.54, "RPBE": -0.81}}, "rise_of_the_top_from_the_clean_face_eV": {"rev-vdW-DF2": 0.23, "optB88-vdW": 0.23, "RPBE": 0.19, "signs": "agree"}, "entrance": "PET-MAD pressed the molecule through the layer onto the slab and lifted it off in several ways, and DFT relaxed only the highest point of the lowest one or two, with the height of its centre held and springs that keep its bonds from stretching far, which can raise it. A point whose layer then moved by over 0.8 Å is passed over, so the easiest way in may be lower. It lay 2.7 Å from the slab, and at -0.69 eV against the free molecule in rev-vdW-DF2. So no clear barrier over the gas was seen, but the potential may hide one further in. The layer moved by up to 0.4 Å in that relaxation, so a point further in may lie higher.", "rates": {"about": "By transition-state theory, at kT/h over the highest in free energy of the top and the two sides, with no tunnelling, diffusion or count of equivalent paths. Where two fragments meet, a constant is per site, and is to be multiplied by both coverages. The adsorbate's atoms vibrate harmonically on a rigid slab, with imaginary modes and those under 50 cm⁻¹ raised to that, which understates the entropy of what is loosely bound. They leave out the layer's own vibrations and the entropy of its arrangements.", "°C": [200, 300, 400], "forward": {"rev-vdW-DF2_zero_point_change_to_the_top_eV": 0.0, "rev-vdW-DF2_prefactor_over_the_top_at_300_°C_per_s": "3.1e+12", "log10_rate_constant_per_s": {"rev-vdW-DF2": [12.9, 12.8, 12.8], "r²SCAN+rVV10": [13.0, 13.0, 12.9], "optB88-vdW": [12.6, 12.6, 12.6], "RPBE": [13.0, 13.1, 13.1], "range": [0.4, 0.5, 0.5], "range_without_RPBE": [0.4, 0.4, 0.3]}}, "backward": {"rev-vdW-DF2_zero_point_change_to_the_top_eV": -0.01, "rev-vdW-DF2_prefactor_over_the_top_at_300_°C_per_s": "3.2e+12", "log10_rate_constant_per_s": {"rev-vdW-DF2": [7.2, 8.1, 8.8], "r²SCAN+rVV10": [6.4, 7.6, 8.3], "optB88-vdW": [7.4, 8.3, 8.9], "RPBE": [6.0, 7.3, 8.2], "range": [1.4, 1.0, 0.7], "range_without_RPBE": [1.0, 0.7, 0.6]}}, "from_the_gas": {"about": "Of an ideal gas that is trapped at every collision, and then either leaves or takes this step, on 15 sites a nm². It assumes a free way to where the path begins, which may be a ready hole in the layer, so the real chance may be orders of magnitude lower.", "collisions_per_site_and_s_at_10_Pa": [7100.0, 6400.0, 5900.0], "log10_chance_per_collision_if_the_way_in_is_free": {"rev-vdW-DF2": [0.0, 0.0, 0.0], "optB88-vdW": [0.0, 0.0, 0.0], "RPBE": [0.0, 0.0, 0.0], "range": [0.0, 0.0, 0.0], "range_without_RPBE": [0.0, 0.0, 0.0]}}}, "in_rev-vdW-DF2": {"apart": {"CoCl2*": "Co to 1 Al and 2 Co; Cl to 1 Co; Cl to 1 Al", "CoCl*": "Co to 2 Al and 2 Co", "Cl*": "Cl to 1 Al and 2 Co"}, "along_the_path": {"before": {"eV_against_the_top_on_the_structures_mesh": -0.03, "parting_Co1–Cl2_Å": 2.5, "bonded": "Co to 2 Al and 2 Co; Cl to 1 Al and 1 Co"}, "top": {"eV_against_the_top_on_the_structures_mesh": 0.0, "parting_Co1–Cl2_Å": 2.31, "bonded": "Co to 2 Al and 2 Co; Cl to 1 Co"}, "after": {"eV_against_the_top_on_the_structures_mesh": -0.17, "parting_Co1–Cl2_Å": 3.19, "bonded": "Co to 2 Al and 2 Co; Cl to 1 Al and 2 Co"}}, "at_the_top": {"bonds_to_the_slab_Å": {"Co1–Co(s)": [2.28, 2.46], "Co1–Al(s)": [2.63, 2.63], "Cl2–Co(s)": [2.27]}, "own_bonds_Å": {"Co1–Cl2": 2.31, "Co1–Cl3": 2.1}, "bader_charge_e": -0.79, "bader_charges_e": {"Co1": 0.23, "Cl2": -0.52, "Cl3": -0.5}, "work_function_eV": {"the_layer_alone": 4.85, "with_it": 5.6}, "moment_of_the_cell_μB": 3.5, "wavenumbers_cm-1": "24i 23 52 94 119 157 194 254 402", "to_the_nearest_spectators_Å": ["Co1–H(l) 2.91", "Cl2–H(l) 3.84", "Co1–H(l) 4.03"], "structure_Å": "Co1 0.00 0.00 1.73; Cl2 1.29 1.87 2.15; Cl3 -0.70 -1.04 3.42; Al(s) -1.52 1.28 0.01; Al(s) 1.71 -1.01 0.01; Co(s) 0.99 1.40 -0.05; Co(s) -0.77 -1.08 -0.12; H(l) -1.55 -2.29 0.82; H(l) 3.53 4.71 0.86; H(l) 3.31 -2.12 0.85"}}, "notes": ["The clean face's top is no saddle.", "Where a top lies below the reactants or the products, the barrier is only the rise to the higher of those."], "doubts": ["Some of these results are doubtful; see the notes after them."], "notes_on_the_results": {"doubts": ["CoCl2* has a moment, but r²SCAN+rVV10 would make the whole slab a magnet. So that method ran without spin, and its energy includes rev-vdW-DF2's change with spin, of -0.43 eV.", "CoCl2* on the clean face has a moment, but r²SCAN+rVV10 would make the whole slab a magnet. So that method ran without spin, and its energy includes rev-vdW-DF2's change with spin, of -0.02 eV.", "On PET-MAD 13 of 112 starts of CoCl2* on the clean face broke up, so it may split as it lands. Its state is only the lowest that stayed whole.", "CoCl* has a moment, but r²SCAN+rVV10 would make the whole slab a magnet. So that method ran without spin, and its energy includes rev-vdW-DF2's change with spin, of -0.67 eV.", "CoCl* on the clean face has a moment, but r²SCAN+rVV10 would make the whole slab a magnet. So that method ran without spin, and its energy includes rev-vdW-DF2's change with spin, of -0.49 eV.", "CoCl* on the clean face had the program's warning on its electronic state: lower energy magnetic state.", "The top has a moment, but r²SCAN+rVV10 would make the whole slab a magnet. So that method ran without spin, and its energy includes rev-vdW-DF2's change with spin, of -0.60 eV.", "The clean face's top has a moment, but r²SCAN+rVV10 would make the whole slab a magnet. So that method ran without spin, and its energy includes rev-vdW-DF2's change with spin, of -0.46 eV."]}, "run_times": ["a search for a fragment's layers with the learned potential PET-MAD (85 atoms): 1,610 s on 16 vCPUs (AMD EPYC).", "anneals by molecular dynamics, and relaxations with a learned potential, and not DFT (70 atoms): 85 s on one shared H100.", "relaxations with a learned potential, and not DFT (70 atoms): 1 s on one shared H100.", "rev-vdW-DF2 relaxation of a slab in our DFT code, 5 runs (70 atoms): 40 to 61 s each on 16 vCPUs (AMD EPYC, Intel Xeon).", "rev-vdW-DF2 single point on a slab in our DFT code, with a search for lower electronic states, 4 runs (70 to 73 atoms): 21 to 457 s each on 16 vCPUs (AMD EPYC, Intel Xeon).", "a search for a fragment's poses with the learned potential PET-MAD (67 atoms): 398 s on 16 vCPUs (Intel Xeon).", "a search for a step's saddles with the learned potential PET-MAD, 2 runs (67 to 73 atoms): 586 to 775 s each on 16 vCPUs (AMD EPYC).", "a search for a fragment's poses among spectators with the learned potential PET-MAD (73 atoms): 368 s on 16 vCPUs (AMD EPYC).", "rev-vdW-DF2 search for a saddle and its ends in our DFT code, with the learned potential PET-MAD choosing the steps (73 atoms): 1,224 s on 16 vCPUs (Intel Xeon).", "r²SCAN+rVV10 single point on a slab in our DFT code, with a search for lower electronic states, 2 runs (70 to 73 atoms): 95 to 175 s each on 16 vCPUs (AMD EPYC, Intel Xeon).", "optB88-vdW single point on a slab in our DFT code, with a search for lower electronic states, 2 runs (70 to 73 atoms): 32 to 465 s each on 16 vCPUs (AMD EPYC).", "RPBE single point on a slab in our DFT code, with a search for lower electronic states, 2 runs (70 to 73 atoms): 33 to 854 s each on 16 vCPUs (AMD EPYC, Intel Xeon).", "rev-vdW-DF2 force constants of an adsorbate by finite differences in our DFT code (73 atoms): 533 s on 16 vCPUs (Intel Xeon)."]}